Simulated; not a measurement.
{"formula": "ZrNb2C2", "space_group": "Immm", "property": "Raman spectrum", "method": {"name": "harmonic modes at Γ, from force constants by perturbation theory in r²SCAN", "program": "The DFT code, with our own scripts for the modes and their symmetries", "known_error": "In our tests on 8 metals, half of 23 measured Raman lines were met within 2.1%, but three were 13 to 15% off."}, "notes": ["Only a few kinds of bond are examined in naming a mode's motion, so it may also stretch others.", "The lines' areas aren't calculated.", "The k-points can move a metal's low modes far: in our tests a denser mesh raised one by half in one metal, and made a large imaginary one real in another."], "caution": "Some of these results are doubtful; see the notes after them.", "values": {"lines_allowed_by_symmetry": 6, "strongest_line_cm-1": null, "strongest_line_percent_of_area": null, "strongest_line_efficiency_1e-9_per_cm_per_sr": null, "total_efficiency_1e-9_per_cm_per_sr": null, "lines": [{"frequency_cm-1": 212, "symmetry": "Ag", "kinetic_energy_and_motion": "Nb 98%"}, {"frequency_cm-1": 232, "symmetry": "B2g", "kinetic_energy_and_motion": "Nb 99%"}, {"frequency_cm-1": 245, "symmetry": "B3g", "kinetic_energy_and_motion": "Nb 93%"}, {"frequency_cm-1": 598, "symmetry": "B3g", "kinetic_energy_and_motion": "C 93%; stretches Nb–C"}, {"frequency_cm-1": 606, "symmetry": "B2g", "kinetic_energy_and_motion": "C 99%; stretches Nb–C and Zr–C"}, {"frequency_cm-1": 611, "symmetry": "Ag", "kinetic_energy_and_motion": "C 98%; stretches Zr–C and Nb–C"}], "optical_modes_by_where_symmetry_allows_them": {"Raman": "2Ag + 2B2g + 2B3g", "infrared": "2B1u + 2B2u + 2B3u"}}, "structure": {"cell": {"a": 3.249, "b": 4.37, "c": 9.975}, "sites": [["Zr", "2a", 0, 0, 0], ["Nb", "4i", 0, 0, 0.3136], ["C", "4j", 0.5, 0, 0.1678]], "relaxed_in": "r²SCAN", "starting_structure": "a calculated one from the Alexandria database"}, "ground_state": {"method": "r²SCAN", "program": "dft", "energy_above_hull_meV_per_atom": 19, "magnetic_order": "none"}, "notes_on_the_results": {"notes": ["In r²SCAN the crystal has no gap, so any laser would be in resonance.", "A separate calculation of its harmonic spectrum, by frozen waves, found no imaginary mode at its own wavevectors."]}, "run_times": {"this_property": ["r²SCAN DFPT Γ-point phonons with their ground state (5 atoms, 1,296 k-points): 2.7 min on 16 vCPUs (AMD EPYC)."]}}